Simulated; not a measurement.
{"material": "amorphous SiO₂/largely crystalline HfO₂ with an oxide layer of 50% Be and 50% C, at 3.6×10¹⁴ cations/cm²", "family": "thinner and thicker dipole layers between amorphous silica and largely crystalline hafnia", "design": {"dopant": "Be", "codopant": "C", "share": 50, "cations": 4}, "added_cations_1e14_per_cm2": {"Be": 1.81, "C": 1.81}, "method": "Learned potentials made this structure. NEP89 quenched the two films, and PET-MAD relaxed them, and then, with every mass set to 25 u, melted the middle of the stack at 5000 K, held it at 3200 K for 4.5 ps, cooled it to 1400 K in 9 ps and then to 100 K, and relaxed it. r²SCAN at 500 eV (PAW, Γ point, dipole correction) then relaxed it for up to 12 steps, towards 0.12 eV/Å. Atoms tagged 0 stayed where the potentials put them, and those tagged 2 moved as one body. The undoped stacks' and crystalline oxides' values were calculated beforehand in the DFT code, with the same PAW files. A threshold shift is the vacuum step of a blank, which is the same stack with a layer of HfO₂, less this stack's. In trials with C alone, at eight cations a cell, no chain of bonds joined the silica to the hafnia in 12 of 16 cells. The shift of such a cell is that of two separate faces with the oxide between them, and not of a bonded gate stack. About half of the carbon was free CO₂. The blank's layer has as many cations as this one. What HSE06 adds to the blank is taken from a blank with eight. No cell was tested for whether bonds still join the silica to the hafnia.", "check_against_measurements": "At this dose the method failed its check. With La, Al and Y, mean shifts from the blank were 0.165 V off, where predicting no shift gives 0.166, though the three came out in the measured order. From the stack with no layer, which wasn't the check's zero, they were 0.05 V off. The measured values were interpolated or scaled from other doses, and the other elements and quantities are unchecked at this one. No measured shift was compared for Be. No measured shift was compared for C.", "limits": "There is no silicon channel, gate metal or fixed charge, and the layer was put at the interface by hand. The potentials have no explicit long-range electrostatics. PET-MAD's energies favour large dipoles more than r²SCAN's do, so it probably exaggerates differences between layers. The slab's free faces can set its gap. The melt's height is fixed by an assumed volume for each oxide, which the added thickness mostly repeats.", "note": "This is one small glass. Its step scatters from glass to glass by 0.6 to 1.2 V, depending on the layer, so only the mean of many is a prediction. A state's shares are as the DFT code divides it among the atoms, and another division would give other shares.", "zero_of_the_shifts": "The blank only adds HfO₂ to HfO₂, which should shift nothing, yet its vacuum step lies 0.21 ± 0.05 V from that of the stack with no layer, for an unknown cause. So the zero of these shifts is unsure by about that much, and those from the blank were mostly more negative than the measured ones. This layer's mean shift is negative from the blank and positive from the stack with no layer, so the calculation doesn't show which way it moves a threshold.", "threshold_shift_of_all_cells_V": {"mean": -0.078, "standard_error": 0.097, "cells": 120, "mean_from_the_stack_with_no_layer": 0.145}, "r2SCAN": {"vacuum_step_hafnia_less_silica_eV": -1.45, "slab_gap_eV": 4.394, "highest_filled_state_shares": {"Si": 0.0, "O": 0.95, "Hf": 0.04, "C": 0.0, "Be": 0.0}, "lowest_empty_state_shares": {"Si": 0.0, "O": 0.4, "Hf": 0.59, "C": 0.0, "Be": 0.0}, "threshold_shift_V": -0.958, "largest_force_left_eV_per_angstrom": 0.178, "dopants": {"Be": {"effective_coordination_number": 2.95, "oxygen_bond_angstrom": 1.566, "share_of_its_oxygens_on_Si": 0.33, "share_of_its_oxygens_on_Hf": 0.83}, "C": {"effective_coordination_number": 2.44, "oxygen_bond_angstrom": 1.217, "share_of_its_oxygens_on_Si": 0.0, "share_of_its_oxygens_on_Hf": 0.6}}, "Si_O_Si_bridges": 44, "oxygens_on_one_Si": 8, "O_O_bonds": 0}, "structure_from_the_learned_potentials": {"cell_angstrom": [10.5, 10.5, 28.0], "elements": "Si O O O O O Si O O O O O Si Si O Si O O O Si O O O Si O Si Si Si O O Si Si O Si Si Si O O O Si Si O Si O O Si O O O O O Si O Si O O O O Si O Si O Si O O O O O O O O O O O O O O O Hf Hf O O O O O Hf Hf Hf Hf O O O O O O O Hf O Hf Hf O Hf O Hf Hf O O O O O Hf O O O O O O Hf O O O Hf O O Hf Hf O Hf O O Hf O Hf Hf O Hf O O O O O O Hf Hf O O C O O C O Be O Be", "tags": "1101111100111111100001001000011101100010000010000010101010100010111001111112221212212121112122112122222122211121121221121211111222122122111222111111111111", "positions_angstrom": [[9.99, 2.645, 11.729], [2.64, 2.813, 14.547], [5.498, 1.942, 7.914], [5.856, 8.331, 14.577], [8.985, 1.977, 12.817], [3.745, 7.911, 9.988], [2.617, 6.821, 9.598], [3.582, 4.908, 16.012], [8.62, 5.064, 6.814], [3.021, 6.167, 8.12], [2.942, 1.21, 12.368], [6.763, 3.885, 10.838], [4.981, 8.777, 10.529], [5.792, 3.466, 12.064], [2.319, 5.138, 13.57], [7.471, 5.102, 13.708], [5.605, 8.405, 11.955], [2.45, 4.68, 5.911], [6.457, 4.384, 8.143], [3.416, 8.642, 6.375], [3.221, 0.674, 7.554], [8.153, 5.722, 9.473], [1.993, 8.897, 7.171], [6.089, 3.212, 7.092], [8.815, 4.497, 14.42], [8.752, 9.887, 7.436], [2.376, 6.126, 6.606], [6.188, 8.374, 7.926], [5.011, 3.895, 6.088], [3.672, 1.991, 10.005], [3.365, 5.588, 12.424], [4.124, 1.184, 11.321], [9.232, 0.253, 6.137], [8.052, 4.898, 10.875], [2.36, 4.364, 15.017], [0.744, 7.982, 7.698], [3.233, 3.182, 7.907], [9.786, 8.64, 7.609], [1.172, 7.528, 9.241], [7.53, 5.58, 7.93], [8.826, 3.444, 6.715], [0.48, 1.343, 7.754], [0.002, 1.269, 6.195], [3.533, 9.895, 5.345], [2.635, 5.9, 10.972], [3.462, 3.5, 6.307], [7.404, 2.807, 6.244], [4.726, 8.61, 7.308], [8.807, 0.345, 8.756], [3.287, 2.171, 5.401], [6.529, 5.842, 14.727], [3.953, 1.818, 8.456], [1.326, 0.614, 14.269], [2.821, 0.724, 5.948], [0.887, 2.749, 12.547], [9.991, 2.781, 5.788], [5.398, 1.919, 11.98], [9.069, 2.975, 8.257], [4.797, 8.292, 13.342], [6.768, 6.92, 7.508], [9.789, 1.638, 8.814], [0.836, 6.633, 6.768], [1.93, 1.856, 13.423], [7.237, 9.408, 7.262], [4.462, 10.274, 10.664], [10.237, 1.794, 10.355], [9.416, 4.078, 11.207], [3.229, 7.18, 5.694], [1.272, 0.677, 5.434], [7.755, 5.778, 12.251], [6.716, 3.614, 13.435], [6.204, 8.593, 9.506], [1.817, 0.382, 16.655], [3.53, 7.749, 15.963], [0.522, 2.015, 18.384], [10.015, 5.352, 22.606], [1.958, 5.358, 22.645], [7.526, 3.609, 20.837], [8.324, 2.356, 14.622], [0.81, 0.102, 22.226], [3.265, 9.515, 18.829], [10.052, 3.601, 20.649], [1.959, 8.851, 22.645], [4.509, 10.396, 16.424], [4.76, 5.364, 22.587], [1.632, 0.263, 18.652], [3.39, 8.856, 21.111], [1.12, 3.783, 18.944], [5.123, 6.625, 15.931], [10.247, 9.966, 18.148], [4.761, 1.863, 22.589], [1.34, 8.009, 14.327], [10.052, 7.103, 20.649], [4.801, 7.108, 20.628], [3.128, 1.674, 19.018], [8.334, 2.017, 19.024], [8.643, 5.359, 21.133], [8.305, 6.554, 17.097], [8.642, 1.859, 21.133], [0.81, 7.104, 22.228], [7.528, 7.111, 20.838], [6.051, 0.112, 22.221], [4.76, 8.861, 22.585], [6.428, 9.788, 15.948], [0.812, 3.603, 22.228], [2.272, 0.104, 20.827], [4.8, 3.607, 20.632], [9.787, 1.492, 15.834], [0.923, 4.418, 15.761], [5.476, 2.421, 18.155], [6.052, 3.61, 22.22], [3.735, 9.45, 13.661], [8.304, 8.428, 18.941], [7.2, 5.361, 22.65], [5.386, 5.543, 17.711], [2.274, 3.607, 20.83], [10.015, 8.86, 22.605], [9.486, 8.207, 17.298], [8.127, 3.478, 16.708], [1.962, 1.853, 22.645], [6.042, 8.016, 17.139], [6.052, 7.111, 22.217], [7.724, 5.25, 19.164], [8.956, 8.831, 11.776], [6.909, 6.968, 18.633], [9.569, 5.029, 16.356], [6.814, 0.149, 17.799], [3.392, 1.856, 21.113], [7.203, 1.863, 22.655], [7.524, 0.113, 20.839], [7.066, 3.468, 18.451], [7.2, 8.862, 22.651], [3.39, 5.358, 21.113], [4.806, 0.53, 18.372], [2.272, 7.106, 20.826], [8.642, 8.862, 21.132], [7.05, 0.984, 15.054], [10.368, 5.016, 18.163], [2.862, 4.819, 18.736], [4.799, 0.109, 20.632], [10.02, 1.853, 22.602], [10.05, 0.1, 20.646], [2.81, 9.466, 15.442], [8.88, 0.763, 17.551], [8.509, 9.486, 16.242], [10.165, 6.946, 15.462], [8.208, 9.687, 11.551], [7.46, 0.044, 11.336], [0.977, 8.366, 16.461], [0.7, 7.728, 15.337], [4.49, 4.428, 12.157], [0.769, 0.963, 15.658], [4.126, 6.808, 13.202], [3.901, 4.904, 17.629]]}, "structure_after_r2SCAN": {"cell_angstrom": [10.5, 10.5, 28.0], "elements": "Si O O O O O Si O O O O O Si Si O Si O O O Si O O O Si O Si Si Si O O Si Si O Si Si Si O O O Si Si O Si O O Si O O O O O Si O Si O O O O Si O Si O Si O O O O O O O O O O O O O O O Hf Hf O O O O O Hf Hf Hf Hf O O O O O O O Hf O Hf Hf O Hf O Hf Hf O O O O O Hf O O O O O O Hf O O O Hf O O Hf Hf O Hf O O Hf O Hf Hf O Hf O O O O O O Hf Hf O O C O O C O Be O Be", "tags": "1101111100111111100001001000011101100010000010000010101010100010111001111112221212212121112122112122222122211121121221121211111222122122111222111111111111", "positions_angstrom": [[9.93, 2.642, 11.689], [2.514, 2.667, 14.513], [5.498, 1.942, 7.914], [5.682, 8.285, 14.456], [8.873, 1.971, 12.71], [3.643, 8.011, 9.872], [2.58, 6.843, 9.57], [3.445, 4.802, 15.853], [8.62, 5.064, 6.814], [3.021, 6.167, 8.12], [2.948, 1.178, 12.342], [6.736, 3.901, 10.789], [4.934, 8.729, 10.479], [5.741, 3.463, 11.981], [2.182, 4.977, 13.456], [7.415, 5.101, 13.645], [5.429, 8.124, 11.865], [2.45, 4.68, 5.911], [6.457, 4.384, 8.143], [3.416, 8.642, 6.375], [3.221, 0.674, 7.554], [8.153, 5.743, 9.458], [1.993, 8.897, 7.171], [6.089, 3.212, 7.092], [8.748, 4.426, 14.294], [8.752, 9.887, 7.436], [2.376, 6.126, 6.606], [6.188, 8.374, 7.926], [5.011, 3.895, 6.088], [3.655, 1.94, 9.999], [3.274, 5.49, 12.389], [4.138, 1.151, 11.311], [9.232, 0.253, 6.137], [8.032, 4.907, 10.843], [2.21, 4.228, 14.914], [0.744, 7.982, 7.698], [3.233, 3.182, 7.907], [9.786, 8.64, 7.609], [1.123, 7.507, 9.234], [7.53, 5.58, 7.93], [8.826, 3.444, 6.715], [0.48, 1.343, 7.754], [0.002, 1.269, 6.195], [3.533, 9.895, 5.345], [2.63, 5.95, 10.954], [3.462, 3.5, 6.307], [7.404, 2.807, 6.244], [4.726, 8.61, 7.308], [8.807, 0.345, 8.756], [3.287, 2.171, 5.401], [6.504, 5.845, 14.684], [3.953, 1.818, 8.456], [1.14, 0.502, 14.048], [2.821, 0.724, 5.948], [0.833, 2.718, 12.488], [9.991, 2.781, 5.788], [5.422, 1.901, 11.922], [9.069, 2.975, 8.257], [4.623, 8.16, 13.248], [6.768, 6.92, 7.508], [9.789, 1.638, 8.814], [0.836, 6.633, 6.768], [1.84, 1.767, 13.326], [7.237, 9.408, 7.262], [4.573, 10.253, 10.713], [10.234, 1.783, 10.343], [9.39, 4.084, 11.164], [3.229, 7.18, 5.694], [1.272, 0.677, 5.434], [7.709, 5.793, 12.202], [6.604, 3.642, 13.374], [6.193, 8.557, 9.505], [1.576, 0.318, 16.444], [3.33, 7.682, 15.833], [0.073, 1.856, 18.135], [9.661, 5.277, 22.378], [1.604, 5.283, 22.417], [7.172, 3.535, 20.609], [8.112, 2.291, 14.491], [0.456, 0.027, 21.998], [2.978, 9.472, 18.574], [9.698, 3.527, 20.421], [1.605, 8.776, 22.418], [4.271, 10.338, 16.196], [4.405, 5.289, 22.359], [1.367, 0.158, 18.429], [3.036, 8.782, 20.883], [0.98, 3.58, 18.663], [4.909, 6.53, 15.736], [10.049, 9.817, 18.005], [4.407, 1.788, 22.361], [1.153, 7.842, 14.102], [9.698, 7.029, 20.421], [4.446, 7.034, 20.401], [2.689, 1.712, 18.784], [7.958, 1.95, 18.806], [8.289, 5.285, 20.905], [8.146, 6.468, 16.933], [8.288, 1.785, 20.905], [0.456, 7.03, 22.0], [7.174, 7.037, 20.61], [5.696, 0.037, 21.993], [4.405, 8.786, 22.357], [6.233, 9.747, 15.806], [0.457, 3.528, 22.0], [1.918, 0.029, 20.6], [4.445, 3.532, 20.405], [9.586, 1.385, 15.633], [0.793, 4.279, 15.693], [5.124, 2.406, 17.882], [5.698, 3.536, 21.992], [3.511, 9.281, 13.468], [8.039, 8.377, 18.725], [6.845, 5.286, 22.422], [5.247, 5.381, 17.525], [1.92, 3.532, 20.603], [9.661, 8.785, 22.377], [9.272, 8.147, 17.105], [7.918, 3.385, 16.512], [1.607, 1.778, 22.417], [5.819, 7.905, 16.953], [5.698, 7.036, 21.99], [7.546, 5.149, 18.929], [9.338, 8.594, 11.543], [6.706, 6.872, 18.419], [9.398, 4.946, 16.245], [6.471, 0.068, 17.661], [3.037, 1.781, 20.886], [6.848, 1.788, 22.427], [7.17, 0.038, 20.611], [6.751, 3.434, 18.196], [6.845, 8.788, 22.423], [3.036, 5.284, 20.885], [4.546, 0.511, 18.116], [1.917, 7.032, 20.598], [8.288, 8.787, 20.904], [6.815, 0.93, 14.873], [10.224, 4.884, 18.026], [2.66, 4.722, 18.514], [4.444, 0.035, 20.404], [9.665, 1.778, 22.374], [9.696, 0.025, 20.418], [2.605, 9.375, 15.271], [8.787, 0.752, 17.437], [8.299, 9.472, 16.117], [9.988, 6.826, 15.298], [8.467, 9.357, 11.572], [7.596, -0.378, 11.613], [0.754, 8.338, 16.205], [0.508, 7.62, 15.119], [4.397, 4.356, 12.047], [0.543, 0.848, 15.42], [4.043, 6.619, 13.314], [3.759, 4.759, 17.456]]}, "run_times": ["melt and quench of 2 cells with the learned potential PET-MAD, 64 runs (154 atoms): 2,190 to 4,213 s each on 4 vCPUs (AMD EPYC, Intel Xeon).", "r²SCAN relaxation, 121 runs (154 atoms): 111 to 4,008 s each on 16 vCPUs (AMD EPYC, Intel Xeon).", "HSE06 single point, 4 runs (154 atoms): 328 to 388 s each on 16 vCPUs (AMD EPYC)."]}